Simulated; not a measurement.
{"material": "amorphous SiO₂/largely crystalline HfO₂ with an oxide layer of 75% Ca and 25% P", "family": "dipole layers between amorphous silica and largely crystalline hafnia", "design": {"dopant": "P", "codopant": "Ca", "share": 75}, "added_cations_1e14_per_cm2": {"Ca": 5.44, "P": 1.81}, "method": "Learned potentials made this structure. NEP89 quenched the two films, and PET-MAD relaxed them, and then, with every mass set to 25 u, melted the middle of the stack at 5000 K, held it at 3200 K for 4.5 ps, cooled it to 1400 K in 9 ps and then to 100 K, and relaxed it. r²SCAN at 500 eV (PAW, Γ point, dipole correction) then relaxed it for up to 12 steps, towards 0.12 eV/Å. Atoms tagged 0 stayed where the potentials put them, and those tagged 2 moved as one body. The undoped stacks' and crystalline oxides' values were calculated beforehand in the DFT code, with the same PAW files. A threshold shift is the vacuum step of a blank, which is the same stack with a layer of HfO₂, less this stack's. In trials with P alone, no chain of bonds joined the silica to the hafnia in 3 of 16 cells. The shift of such a cell is that of two separate faces with the oxide between them, and not of a bonded gate stack.", "check_against_measurements": "This method missed its check: for six elements, differences between mean shifts were 0.32 V off, where 0.25 was allowed and predicting no change gives 0.44. That supports a large change's direction, and not its size. The other quantities are unchecked. No measured shift was compared for Ca. No measured shift was compared for P.", "limits": "There is no silicon channel, gate metal or fixed charge, and the layer was put at the interface by hand. The potentials have no explicit long-range electrostatics. PET-MAD's energies favour large dipoles more than r²SCAN's do, so it probably exaggerates differences between layers. The slab's free faces can set its gap. The melt's height is fixed by an assumed volume for each oxide, which the added thickness mostly repeats.", "note": "This is one small glass. Its step scatters from glass to glass by 0.6 to 1.2 V, depending on the layer, so only the mean of many is a prediction. A state's shares are as the DFT code divides it among the atoms, and another division would give other shares.", "zero_of_the_shifts": "The blank only adds HfO₂ to HfO₂, which should shift nothing, yet its vacuum step lies 0.26 ± 0.05 V from that of the stack with no layer, for an unknown cause. So the zero of these shifts is unsure by about that much, and those from the blank were mostly more negative than the measured ones.", "threshold_shift_of_all_cells_V": {"mean": -0.69, "standard_error": 0.088, "cells": 128, "mean_from_the_stack_with_no_layer": -0.425}, "r2SCAN": {"vacuum_step_hafnia_less_silica_eV": -1.201, "slab_gap_eV": 4.57, "highest_filled_state_shares": {"O": 0.95, "Si": 0.01, "Hf": 0.04, "Ca": 0.01, "P": 0.0}, "lowest_empty_state_shares": {"O": 0.4, "Si": 0.0, "Hf": 0.59, "Ca": 0.0, "P": 0.0}, "threshold_shift_V": -0.388, "largest_force_left_eV_per_angstrom": 0.318, "dopants": {"Ca": {"effective_coordination_number": 4.99, "oxygen_bond_angstrom": 2.348, "share_of_its_oxygens_on_Si": 0.35, "share_of_its_oxygens_on_Hf": 0.58}, "P": {"effective_coordination_number": 3.94, "oxygen_bond_angstrom": 1.543, "share_of_its_oxygens_on_Si": 0.25, "share_of_its_oxygens_on_Hf": 0.38}}, "Si_O_Si_bridges": 45, "oxygens_on_one_Si": 7, "O_O_bonds": 0}, "structure_from_the_learned_potentials": {"cell_angstrom": [10.5, 10.5, 29.0], "elements": "O Si O O Si O O O O O O O Si Si O O Si Si O O Si O O O O O O Si Si O Si Si O Si Si Si O Si O O O Si Si O O O O O Si Si O O Si Si O O O O O O Si O O O O Si O O O O Si O O O O Hf O O Hf O O O O O O O Hf O O O O O O Hf O O O O Hf O O O Hf Hf O O Hf Hf O O O O O O O O Hf O Hf O Hf Hf O Hf O Hf O Hf O Hf Hf O Hf O O Hf O Hf Hf O O Hf O Hf O O Ca O O O O Ca Ca O Ca Ca Ca P P O O O O", "tags": "1110101000100111000001001001111110110001010111110001001000010100101100101222221122111122212121221122121111222111111212221222212121112121222112111111111111111111111", "positions_angstrom": [[1.945, 5.738, 9.89], [0.658, 3.457, 13.96], [0.045, 1.686, 10.704], [10.174, 3.996, 5.318], [8.205, 3.08, 13.421], [6.128, 1.006, 5.795], [5.704, 1.278, 10.344], [4.032, 7.667, 8.419], [0.287, 7.834, 7.633], [8.171, 8.088, 7.983], [7.014, 2.571, 14.39], [9.475, 1.37, 5.709], [5.433, 10.312, 6.69], [3.022, 4.537, 9.595], [9.781, 8.514, 9.972], [9.306, 10.151, 11.713], [9.619, 8.668, 8.383], [2.504, 10.096, 6.951], [2.319, 4.42, 5.696], [2.261, 8.677, 6.149], [0.765, 8.012, 6.089], [6.754, 7.101, 9.955], [1.303, 0.606, 6.578], [10.314, 9.224, 5.478], [8.296, 7.57, 11.946], [5.412, 8.695, 6.372], [7.575, 3.194, 5.619], [1.844, 6.847, 11.085], [5.28, 0.008, 11.33], [4.321, 4.91, 10.536], [6.752, 7.752, 11.426], [9.037, 1.099, 11.016], [10.2, 4.142, 9.927], [4.936, 7.294, 7.115], [4.411, 5.624, 12.026], [0.687, 3.162, 10.765], [6.409, 2.52, 7.922], [6.594, 1.3, 8.983], [6.242, 6.45, 7.562], [2.203, 3.222, 10.164], [8.523, 5.543, 8.541], [9.649, 8.513, 11.657], [10.264, 0.127, 6.362], [8.111, 1.156, 9.656], [0.729, 3.686, 12.344], [4.729, 0.615, 12.678], [8.378, 2.127, 12.112], [6.461, 9.337, 11.576], [9.132, 2.937, 6.026], [0.816, 5.0, 5.95], [6.099, 10.469, 8.173], [2.27, 8.221, 10.426], [6.217, 2.586, 6.297], [9.75, 4.507, 8.415], [2.954, 6.384, 12.205], [9.269, 3.171, 7.63], [0.504, 5.069, 7.548], [4.152, 6.164, 6.238], [0.719, 6.55, 5.385], [4.351, 9.585, 10.373], [3.755, 4.588, 6.469], [4.72, 4.594, 13.206], [2.544, 9.824, 8.543], [3.454, 4.271, 8.033], [0.382, 7.181, 11.736], [7.463, 6.754, 8.555], [8.076, 4.665, 13.202], [9.652, 2.9, 14.324], [3.888, 0.28, 6.549], [4.923, 3.544, 5.97], [3.372, 8.791, 9.426], [9.679, 10.195, 7.825], [3.194, 1.009, 15.916], [2.744, 2.381, 21.662], [0.018, 2.373, 21.857], [4.148, 7.622, 22.152], [2.776, 0.624, 23.613], [8.028, 0.625, 23.614], [2.635, 5.52, 16.118], [6.614, 1.855, 17.651], [0.012, 5.869, 21.862], [8.022, 4.124, 23.628], [1.44, 0.834, 19.415], [3.112, 7.224, 15.539], [6.59, 7.568, 19.853], [1.026, 4.846, 14.714], [9.395, 4.12, 22.153], [2.772, 4.121, 23.623], [0.337, 0.618, 23.672], [1.237, 6.009, 17.627], [2.735, 5.867, 21.665], [6.25, 5.996, 17.87], [7.985, 5.867, 21.667], [7.766, 5.784, 19.468], [7.995, 2.383, 21.667], [0.018, 9.368, 21.854], [6.633, 3.98, 19.326], [3.859, 7.66, 20.003], [1.486, 2.372, 23.245], [8.025, 7.62, 23.618], [1.299, 7.557, 19.728], [5.583, 7.627, 23.682], [5.177, 7.649, 18.433], [10.354, 0.424, 18.265], [1.779, 3.003, 16.919], [9.041, 4.08, 19.966], [4.148, 4.124, 22.152], [6.737, 2.375, 23.25], [5.264, 9.372, 21.861], [6.622, 0.614, 19.878], [9.184, 0.586, 19.993], [9.042, 6.004, 17.961], [9.129, 7.625, 19.97], [4.116, 2.368, 18.23], [3.82, 9.341, 17.98], [0.333, 7.621, 23.677], [5.014, 4.264, 18.078], [5.588, 0.624, 23.675], [9.4, 7.618, 22.15], [5.581, 4.124, 23.681], [7.741, 9.307, 19.588], [4.154, 0.626, 22.149], [2.773, 7.62, 23.62], [6.732, 5.873, 23.253], [5.269, 2.376, 21.86], [7.843, 2.32, 19.43], [5.261, 5.875, 21.866], [2.503, 9.342, 19.53], [2.742, 9.371, 21.664], [2.377, 5.845, 19.564], [10.326, 7.581, 18.172], [9.256, 2.112, 17.865], [1.484, 9.368, 23.245], [1.144, 9.272, 17.977], [7.994, 9.371, 21.665], [2.661, 2.468, 19.6], [0.33, 4.119, 23.679], [9.405, 0.62, 22.147], [6.735, 9.372, 23.247], [3.884, 0.542, 20.033], [9.092, 9.354, 18.068], [1.481, 5.868, 23.249], [3.942, 4.25, 19.968], [5.229, 0.578, 18.424], [3.723, 5.948, 18.033], [8.556, 9.798, 15.238], [8.068, 1.33, 15.949], [4.377, 4.393, 16.116], [1.745, 2.327, 14.469], [10.324, 8.07, 15.955], [0.723, 0.832, 16.286], [9.774, 6.112, 13.446], [2.198, 9.193, 15.969], [8.23, 7.262, 14.814], [4.704, 2.371, 13.971], [10.351, 4.149, 17.97], [6.414, 5.655, 14.408], [9.198, 8.472, 14.923], [1.898, 1.795, 15.983], [6.319, 9.321, 18.025], [5.66, 6.772, 12.228], [9.998, 8.512, 13.537], [1.428, 4.048, 19.556]]}, "structure_after_r2SCAN": {"cell_angstrom": [10.5, 10.5, 29.0], "elements": "O Si O O Si O O O O O O O Si Si O O Si Si O O Si O O O O O O Si Si O Si Si O Si Si Si O Si O O O Si Si O O O O O Si Si O O Si Si O O O O O O Si O O O O Si O O O O Si O O O O Hf O O Hf O O O O O O O Hf O O O O O O Hf O O O O Hf O O O Hf Hf O O Hf Hf O O O O O O O O Hf O Hf O Hf Hf O Hf O Hf O Hf O Hf Hf O Hf O O Hf O Hf Hf O O Hf O Hf O O Ca O O O O Ca Ca O Ca Ca Ca P P O O O O", "tags": "1110101000100111000001001001111110110001010111110001001000010100101100101222221122111122212121221122121111222111111212221222212121112121222112111111111111111111111", "positions_angstrom": [[1.972, 5.681, 9.873], [0.76, 3.105, 13.732], [0.098, 1.519, 10.442], [10.174, 3.996, 5.318], [8.29, 3.036, 13.255], [6.128, 1.006, 5.795], [5.734, 1.246, 10.365], [4.032, 7.667, 8.419], [0.287, 7.834, 7.633], [8.171, 8.088, 7.983], [7.04, 2.474, 14.1], [9.475, 1.37, 5.709], [5.433, 10.312, 6.69], [3.04, 4.482, 9.589], [9.828, 8.492, 9.949], [9.254, 10.111, 11.64], [9.619, 8.668, 8.383], [2.504, 10.096, 6.951], [2.319, 4.42, 5.696], [2.261, 8.677, 6.149], [0.765, 8.012, 6.089], [6.7, 7.038, 9.93], [1.303, 0.606, 6.578], [10.314, 9.224, 5.478], [8.298, 7.469, 11.843], [5.412, 8.695, 6.372], [7.575, 3.194, 5.619], [1.828, 6.811, 11.025], [5.33, -0.092, 11.281], [4.285, 4.826, 10.619], [6.748, 7.664, 11.404], [9.085, 1.028, 10.87], [10.214, 4.075, 9.894], [4.936, 7.294, 7.115], [4.362, 5.634, 12.067], [0.71, 3.001, 10.582], [6.409, 2.52, 7.922], [6.594, 1.3, 8.983], [6.242, 6.45, 7.562], [2.227, 3.123, 10.02], [8.523, 5.543, 8.541], [9.617, 8.449, 11.598], [10.264, 0.127, 6.362], [8.117, 1.111, 9.56], [0.743, 3.444, 12.158], [4.757, 0.407, 12.649], [8.518, 2.16, 11.912], [6.505, 9.256, 11.528], [9.132, 2.937, 6.026], [0.816, 5.0, 5.95], [6.099, 10.469, 8.173], [2.256, 8.199, 10.403], [6.217, 2.586, 6.297], [9.75, 4.507, 8.415], [2.918, 6.426, 12.203], [9.269, 3.171, 7.63], [0.504, 5.069, 7.548], [4.152, 6.164, 6.238], [0.719, 6.55, 5.385], [4.389, 9.523, 10.323], [3.755, 4.588, 6.469], [4.527, 4.663, 13.335], [2.544, 9.824, 8.543], [3.454, 4.271, 8.033], [0.356, 7.052, 11.638], [7.463, 6.754, 8.555], [8.175, 4.624, 13.16], [9.717, 2.732, 14.192], [3.888, 0.28, 6.549], [4.923, 3.544, 5.97], [3.358, 8.773, 9.407], [9.679, 10.195, 7.825], [3.393, 0.416, 15.254], [2.803, 1.537, 20.976], [0.078, 1.528, 21.17], [4.208, 6.778, 21.466], [2.836, -0.22, 22.927], [8.087, -0.22, 22.927], [3.083, 4.939, 15.579], [6.569, 1.346, 17.119], [0.071, 5.025, 21.175], [8.081, 3.279, 22.941], [1.442, -0.012, 18.689], [4.086, 6.629, 15.476], [6.649, 6.706, 19.027], [1.306, 4.443, 14.443], [9.454, 3.275, 21.466], [2.831, 3.277, 22.936], [0.397, -0.226, 22.985], [1.507, 5.315, 16.982], [2.795, 5.023, 20.978], [6.387, 5.151, 16.979], [8.045, 5.023, 20.98], [7.876, 5.015, 18.75], [8.054, 1.539, 20.98], [0.078, 8.523, 21.167], [6.725, 3.271, 18.852], [3.944, 6.879, 19.237], [1.545, 1.528, 22.558], [8.084, 6.776, 22.931], [1.37, 6.755, 19.157], [5.643, 6.783, 22.996], [5.19, 6.828, 17.566], [10.363, -0.439, 17.465], [1.838, 2.089, 16.577], [9.16, 3.25, 19.268], [4.207, 3.279, 21.465], [6.796, 1.531, 22.563], [5.324, 8.528, 21.174], [6.706, -0.201, 19.201], [9.245, -0.212, 19.276], [9.2, 5.186, 17.241], [9.185, 6.697, 19.338], [4.129, 1.5, 17.626], [3.891, 8.682, 17.322], [0.393, 6.776, 22.99], [5.181, 3.271, 17.563], [5.647, -0.221, 22.988], [9.459, 6.774, 21.463], [5.64, 3.279, 22.994], [7.759, 8.459, 18.914], [4.213, -0.219, 21.462], [2.832, 6.776, 22.933], [6.791, 5.028, 22.566], [5.328, 1.532, 21.173], [7.97, 1.549, 18.816], [5.321, 5.031, 21.179], [2.558, 8.553, 18.872], [2.802, 8.526, 20.977], [2.482, 5.041, 18.924], [10.479, 6.743, 17.607], [9.314, 1.331, 17.194], [1.544, 8.524, 22.558], [1.261, 8.422, 17.28], [8.054, 8.526, 20.978], [2.602, 1.657, 18.899], [0.39, 3.275, 22.992], [9.464, -0.225, 21.46], [6.794, 8.528, 22.56], [3.927, -0.296, 19.385], [9.216, 8.4, 17.56], [1.54, 5.023, 22.562], [3.998, 3.332, 19.336], [5.274, -0.211, 17.824], [3.931, 4.998, 17.511], [9.031, 9.551, 15.351], [7.973, 0.968, 15.413], [4.367, 3.427, 15.635], [1.776, 1.861, 14.072], [10.438, 7.334, 15.382], [0.993, -0.027, 15.61], [9.938, 5.914, 13.38], [2.658, 8.595, 15.452], [8.122, 7.269, 14.554], [4.746, 2.272, 13.715], [10.482, 3.356, 17.26], [6.494, 5.526, 14.54], [9.313, 8.207, 14.712], [2.048, 1.076, 15.446], [6.382, 8.559, 17.313], [5.642, 6.714, 12.212], [9.996, 8.476, 13.319], [1.468, 3.306, 18.936]]}, "run_times": ["melt and quench of 2 cells with the learned potential PET-MAD, 64 runs (163 atoms): 2,156 to 5,299 s each on 4 vCPUs (AMD EPYC, Intel Xeon).", "r²SCAN relaxation, 128 runs (163 atoms): 114 to 1,486 s each on 16 vCPUs (AMD EPYC, Intel Xeon).", "HSE06 single point, 4 runs (163 atoms): 415 to 686 s each on 16 vCPUs (AMD EPYC, Intel Xeon)."]}